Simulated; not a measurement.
{"series": "H in the O vacancy + H on a nearby anion → the vacancy + H₂, in a cell of charge +2, at the vacancy that O125 leaves in a stack of amorphous HfO₂ on amorphous InGa₃Zn₂O₈, and in stacks made from the same glass, by the channel's share of In among In and Ga", "what_changes": "the channel's share of In among In and Ga, and with it the glass's own bonds and built-in field, as it rearranged when its cations were replaced. So a change between members is partly an accident of this small cell, and needn't have the sign of the mean over a film", "about": "These values are gathered from the members' own records, and the series may have further members that aren't given here. A pair of members is compared in the methods that have both. The methods disagree on it if two put it in opposite orders, each by more than any stated margin, and it's otherwise too close to tell if one is within that margin. Signs are counted likewise. A percentage is null where the mean size is within the margin. Agreement between methods doesn't show that they're right.", "quantities": [{"quantity": "the barrier from the start, in eV", "methods_and_checks": ["Plane-wave PAW DFT, with waves that fade out about a cutoff of 510 eV and end at 561, the one k-point (¼, ¼, ¼) and 0.01 eV of Gaussian smearing. A learned potential proposed each route, and r²SCAN and HSE06 each relaxed its ends and its elastic band, unless a member's note says otherwise. The other hybrids are single points on HSE06's path, and the other functionals on r²SCAN's. Each member has its own lowest route, so the partner atoms can differ, as well as what the series changes. A route has a start and an end. Each is this route's own local minimum, with the reactants or the products side by side, and their lowest form can lie well under it. Against 10 measured activation energies of H₂'s reaction with dangling bonds and of the H's loss, with zero-point terms, HSE06 was 0.35 eV off on average (16% of their size). That missed our marks, but beat predicting no change between like cases. The others' mean misses were: HISS 0.36 eV (17%), r²SCAN 0.39 eV (18%). At the Si and Ge of a channel, its barriers counted from H₂ in the gas were on average 0.33 eV too low (21%), and its energies to free an H atom 0.48 eV too high (18%). Some of the measured barriers count from H₂ dissolved in the oxide, which could move that first error by 0.1 eV (6%) either way. Those are all in Si, SiGe, SiC or SiO₂, and no other material's, passivant's or step's energy was checked."], "members": [{"member": "25%: a vacancy of O, with amorphous InGa₃Zn₂O₈", "note": "In HSE06 the program warned that an end may lie above its minimum, which would make the barrier from it too low. In HSE06 the end lies under 0.03 eV below the top, and so is hardly a minimum. In r²SCAN another route's start, with the reactants placed otherwise, lies 0.42 eV under this one's, so the barrier from there is that much higher. An H lies between its bonds at only one of HSE06's and r²SCAN's tops. So r²SCAN's zero-point terms may not suit the hybrids' barriers, and neither the hybrids' rates nor an isotope ratio is given.", "HSE06": 0.5, "HISS": 0.47, "r²SCAN": 0.67}, {"member": "50%: a vacancy of O, with amorphous InGaZnO₄", "note": "In r²SCAN another route's start, with the reactants placed otherwise, lies 0.10 eV under this one's, so the barrier from there is that much higher.", "HSE06": 0.73, "HISS": 0.78, "r²SCAN": 0.66}, {"member": "75%: a vacancy of O, with amorphous In₃GaZn₂O₈", "note": "In r²SCAN another route's start, with the reactants placed otherwise, lies 0.33 eV under this one's, so the barrier from there is that much higher. The two paths differ in whether Zn53–O98 changes, so some of the functionals' spread may come from that.", "HSE06": 0.35, "HISS": 0.4, "r²SCAN": 0.3}], "agreement": {"margin": 0.05, "all methods": {"on_each_member's_sign": {"agree": 3, "disagree": 0}, "on_each_pair's_order": {"agree": 2, "disagree": 0, "too_close_to_tell": 1}}, "HISS against HSE06": {"on_each_member's_sign": {"agree": 3, "disagree": 0}, "on_each_pair's_order": {"agree": 3, "disagree": 0}, "mean_difference": 0.0233, "mean_absolute_difference_as_percent_of_the_mean_size": 8.2, "mean_absolute_difference_in_changes_between_members_as_percent_of_their_mean_size": 21.1}, "r²SCAN against HSE06": {"on_each_member's_sign": {"agree": 3, "disagree": 0}, "on_each_pair's_order": {"agree": 2, "disagree": 0, "too_close_to_tell": 1}, "mean_difference": 0.0167, "mean_absolute_difference_as_percent_of_the_mean_size": 18.4, "mean_absolute_difference_in_changes_between_members_as_percent_of_their_mean_size": 63.2}}}, {"quantity": "the reverse barrier, in eV", "methods_and_checks": ["Plane-wave PAW DFT, with waves that fade out about a cutoff of 510 eV and end at 561, the one k-point (¼, ¼, ¼) and 0.01 eV of Gaussian smearing. A learned potential proposed each route, and r²SCAN and HSE06 each relaxed its ends and its elastic band, unless a member's note says otherwise. The other hybrids are single points on HSE06's path, and the other functionals on r²SCAN's. Each member has its own lowest route, so the partner atoms can differ, as well as what the series changes. A route has a start and an end. Each is this route's own local minimum, with the reactants or the products side by side, and their lowest form can lie well under it. Against 10 measured activation energies of H₂'s reaction with dangling bonds and of the H's loss, with zero-point terms, HSE06 was 0.35 eV off on average (16% of their size). That missed our marks, but beat predicting no change between like cases. The others' mean misses were: HISS 0.36 eV (17%), r²SCAN 0.39 eV (18%). At the Si and Ge of a channel, its barriers counted from H₂ in the gas were on average 0.33 eV too low (21%), and its energies to free an H atom 0.48 eV too high (18%). Some of the measured barriers count from H₂ dissolved in the oxide, which could move that first error by 0.1 eV (6%) either way. Those are all in Si, SiGe, SiC or SiO₂, and no other material's, passivant's or step's energy was checked."], "members": [{"member": "25%: a vacancy of O, with amorphous InGa₃Zn₂O₈", "note": "In HSE06 the program warned that an end may lie above its minimum, which would make the barrier from it too low. In HSE06 the end lies under 0.03 eV below the top, and so is hardly a minimum. In r²SCAN another route's start, with the reactants placed otherwise, lies 0.42 eV under this one's, so the barrier from there is that much higher. An H lies between its bonds at only one of HSE06's and r²SCAN's tops. So r²SCAN's zero-point terms may not suit the hybrids' barriers, and neither the hybrids' rates nor an isotope ratio is given.", "HSE06": 0.01, "HISS": 0.01, "r²SCAN": 0.22}, {"member": "50%: a vacancy of O, with amorphous InGaZnO₄", "note": "In r²SCAN another route's start, with the reactants placed otherwise, lies 0.10 eV under this one's, so the barrier from there is that much higher.", "HSE06": 0.13, "HISS": 0.14, "r²SCAN": 0.14}, {"member": "75%: a vacancy of O, with amorphous In₃GaZn₂O₈", "note": "In r²SCAN another route's start, with the reactants placed otherwise, lies 0.33 eV under this one's, so the barrier from there is that much higher. The two paths differ in whether Zn53–O98 changes, so some of the functionals' spread may come from that.", "HSE06": 0.13, "HISS": 0.15, "r²SCAN": 0.16}], "agreement": {"margin": 0.05, "all methods": {"on_each_member's_sign": {"agree": 2, "disagree": 0, "too_close_to_tell": 1}, "on_each_pair's_order": {"agree": 0, "disagree": 2, "too_close_to_tell": 1}}, "HISS against HSE06": {"on_each_member's_sign": {"agree": 2, "disagree": 0, "too_close_to_tell": 1}, "on_each_pair's_order": {"agree": 2, "disagree": 0, "too_close_to_tell": 1}, "mean_difference": 0.01, "mean_absolute_difference_as_percent_of_the_mean_size": 11.1, "mean_absolute_difference_in_changes_between_members_as_percent_of_their_mean_size": 16.7}, "r²SCAN against HSE06": {"on_each_member's_sign": {"agree": 2, "disagree": 0, "too_close_to_tell": 1}, "on_each_pair's_order": {"agree": 0, "disagree": 2, "too_close_to_tell": 1}, "mean_difference": 0.0833, "mean_absolute_difference_as_percent_of_the_mean_size": 92.6, "mean_absolute_difference_in_changes_between_members_as_percent_of_their_mean_size": 166.7}}}, {"quantity": "the reaction energy, in eV", "methods_and_checks": ["Plane-wave PAW DFT, with waves that fade out about a cutoff of 510 eV and end at 561, the one k-point (¼, ¼, ¼) and 0.01 eV of Gaussian smearing. A learned potential proposed each route, and r²SCAN and HSE06 each relaxed its ends and its elastic band, unless a member's note says otherwise. The other hybrids are single points on HSE06's path, and the other functionals on r²SCAN's. Each member has its own lowest route, so the partner atoms can differ, as well as what the series changes. A route has a start and an end. Each is this route's own local minimum, with the reactants or the products side by side, and their lowest form can lie well under it. Against 10 measured activation energies of H₂'s reaction with dangling bonds and of the H's loss, with zero-point terms, HSE06 was 0.35 eV off on average (16% of their size). That missed our marks, but beat predicting no change between like cases. The others' mean misses were: HISS 0.36 eV (17%), r²SCAN 0.39 eV (18%). At the Si and Ge of a channel, its barriers counted from H₂ in the gas were on average 0.33 eV too low (21%), and its energies to free an H atom 0.48 eV too high (18%). Some of the measured barriers count from H₂ dissolved in the oxide, which could move that first error by 0.1 eV (6%) either way. Those are all in Si, SiGe, SiC or SiO₂, and no other material's, passivant's or step's energy was checked."], "members": [{"member": "25%: a vacancy of O, with amorphous InGa₃Zn₂O₈", "note": "In HSE06 the program warned that an end may lie above its minimum, which would make the barrier from it too low. In HSE06 the end lies under 0.03 eV below the top, and so is hardly a minimum. In r²SCAN another route's start, with the reactants placed otherwise, lies 0.42 eV under this one's, so the barrier from there is that much higher. An H lies between its bonds at only one of HSE06's and r²SCAN's tops. So r²SCAN's zero-point terms may not suit the hybrids' barriers, and neither the hybrids' rates nor an isotope ratio is given.", "HSE06": 0.49, "HISS": 0.47, "r²SCAN": 0.45}, {"member": "50%: a vacancy of O, with amorphous InGaZnO₄", "note": "In r²SCAN another route's start, with the reactants placed otherwise, lies 0.10 eV under this one's, so the barrier from there is that much higher.", "HSE06": 0.6, "HISS": 0.63, "r²SCAN": 0.52}, {"member": "75%: a vacancy of O, with amorphous In₃GaZn₂O₈", "note": "In r²SCAN another route's start, with the reactants placed otherwise, lies 0.33 eV under this one's, so the barrier from there is that much higher. The two paths differ in whether Zn53–O98 changes, so some of the functionals' spread may come from that.", "HSE06": 0.22, "HISS": 0.24, "r²SCAN": 0.14}], "agreement": {"margin": 0.05, "all methods": {"on_each_member's_sign": {"agree": 3, "disagree": 0}, "on_each_pair's_order": {"agree": 3, "disagree": 0}}, "HISS against HSE06": {"on_each_member's_sign": {"agree": 3, "disagree": 0}, "on_each_pair's_order": {"agree": 3, "disagree": 0}, "mean_difference": 0.01, "mean_absolute_difference_as_percent_of_the_mean_size": 5.3, "mean_absolute_difference_in_changes_between_members_as_percent_of_their_mean_size": 13.2}, "r²SCAN against HSE06": {"on_each_member's_sign": {"agree": 3, "disagree": 0}, "on_each_pair's_order": {"agree": 3, "disagree": 0}, "mean_difference": -0.0667, "mean_absolute_difference_as_percent_of_the_mean_size": 15.3, "mean_absolute_difference_in_changes_between_members_as_percent_of_their_mean_size": 10.5}}}]}